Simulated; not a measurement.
{"material": "amorphous ZrO₂", "defect": "Yb in place of Zr", "method": "These results are calculated by density functional theory, in the hybrid HSE06 unless a key names another functional. The film is modelled by 6 periodic cells, with no surface, which were chosen from 12 for a low energy and a wide gap. First the learned potential PET-MAD-S 1.6 quenched them from the melt at about 70 K/ps, with springs to keep hot anions from pairing. r²SCAN then aged each by keeping whichever of over 100 local disturbances lowered it, and r²SCAN+rVV10 relaxed it to zero stress. Plain r²SCAN then relaxed its atoms once more. Each site is a random Zr atom of a cell. The film only relaxes about the defect, and isn't melted or annealed with it, so an impurity that was there during growth may be bonded otherwise. Our plane-wave PAW DFT code relaxed each charge at fixed volume and spin, first in r²SCAN (500 eV) from distorted starts and from the neighbouring charges' structures, and then in HSE06 (450 eV) from the best of those, at Γ. Spin–orbit coupling and zero-point motion are left out. Charged cells have Kumagai and Oba's correction, and vertical levels that of Gake et al., both in our own code, with the film's dielectric constants from perturbation theory in r²SCAN, at Γ in one to three of its cells.", "known_error": "In our tests, mostly on vacancies, H and main-group guests in oxides and nitrides, a site's thermodynamic level in HSE06 moved by 0.05 eV in VASP at the same structures (root mean square), by 0.2 in a cell four times as large, and by 0.2 with 60% more starts, which moved a mean of six sites by 0.1. Most hardly moved, and a few by 1 eV or more. Those starts moved HSE06's vertical levels by 0.4 eV, and formation energies in both HSE06 and r²SCAN by 0.2, apart from two sites in Si₃N₄. Where we compared them, HSE06's gaps of such cells lay from about 1.5 eV under measured ones (SiO₂ and AlN) to about 1 over (Nb₂O₅), so whether a level near an edge is in a real film's gap isn't settled.", "check_against_measurements": "In HSE06, eleven vertical levels in amorphous oxides were 0.9 eV from measured absorption, photoemission and detrapping energies (root mean square), which misses our bar of 0.6, though an absorption also has the attraction that these leave out. The error in a change was 1.2 eV, against 2.1 for predicting none. HSE06's thermodynamic levels in two silicate glasses failed against redox potentials in melts: under 80% of pairs were in order, and changes were worse than predicting none. A melt compensates each charge and these cells don't, and the errors follow the defect's charge, by about 1 eV for each unit.", "warnings": ["Where a relaxed state has an unpaired hole on the film's anions, its spin was only tried parallel to the 4f shell's."], "definitions": "A level is the Fermi level at which two relaxed charges are equal in energy, whatever barrier lies between them. A vertical level keeps the atoms of its first charge, and has no attraction between electron and hole. Each method's edges are its own highest filled and lowest empty levels of the same cell with nothing added. They can be tail states, and they and the film's own traps can lie on the miscoordinated atoms that a fast quench leaves. U is the level at which a charge gains an electron less that at which it loses one. It is given only at sites where every carrier is on or beside the defect, and the spin on the Yb changes in both steps with no bond between anions made or broken, so its mean needn't be the difference of the mean levels. A carrier counts as spread if under about half of it lies in a sphere of 15 atoms' volume. So small a cell can't hold a shallow, hydrogen-like state. A state with no unpaired electron is spin-restricted. Each method has its own state of each charge, which is the lowest that it found, except that one with a spread carrier has to be 0.7 eV lower to count, and one with a carrier trapped elsewhere 0.5 eV. Charges that weren't tried can be lower, as the film itself can trap further carriers. A bond is any contact within 0.45 Å of the covalent radii's sum that no third atom bridges at over 80°. Formation energies have the Fermi level at the method's own valence edge, and exchange atoms with fcc Yb and ω-Zr. They leave out what the glass itself gained, where undoing the defect shows a gain. If the Yb held all the change, its formal valence would be the charge plus 4. An atom's spin or share is that in its Voronoi cell.", "charges_tried": ["0", "−1", "−2"], "site": "2 of 6", "place_angstrom": [3.9, 0.38, 9.58], "bonds_of_the_Zr_that_was_there_in_r2scan": "O at 1.99, O at 2.06, O at 2.06, O at 2.12, O at 2.30, O at 2.37, O at 2.40 Å", "the_host_cells_atoms_by_number_of_bonds_in_r2scan": {"O": {"2": 3, "3": 43, "4": 26}, "Zr": {"5": 1, "6": 15, "7": 16, "8": 4}}, "structure_before_relaxing_made_from_the_r2scan_host": {"lattice_angstrom": [[10.861, 0.151, -0.11], [0.15, 10.76, 0.045], [-0.113, 0.045, 11.464]], "positions_angstrom": {"O1": [0.73, 4.31, 7.29], "O2": [6.19, 6.11, 2.67], "O3": [8.78, 1.59, 7.95], "O4": [4.35, 8.71, 2.46], "O5": [4.2, 3.57, 3.59], "O6": [9.13, 3.8, 9.23], "O7": [7.6, 9.47, 9.8], "O8": [1.07, 7.69, 3.89], "O9": [5.86, 8.81, 6.15], "O10": [7.68, 1.45, 10.52], "O11": [7.83, 4.8, 4.19], "O12": [6.76, 4.52, 10.33], "O13": [4.13, 9.44, 11.27], "O14": [4.54, 1.29, 11.32], "O15": [1.92, 7.58, 10.97], "O16": [0.41, 2.26, 9.18], "O17": [2.06, 2.89, 0.31], "O18": [6.11, 3.83, 1.19], "O19": [1.89, 5.22, 5.14], "O20": [6.24, 3.5, 5.52], "O21": [0.19, 0.56, 0.43], "O22": [4.6, 7.07, 7.99], "O23": [7.41, 7.14, 4.8], "O24": [0.77, 10.2, 3.79], "O25": [3.66, 10.44, 4.67], "O26": [0.07, 10.2, 6.84], "O27": [3.08, 10.4, 7.68], "O28": [3.69, 4.33, 6.91], "O29": [3.76, 1.9, 5.94], "O30": [10.2, -0.07, 9.42], "O31": [2.92, 2.02, 8.66], "O32": [1.68, 2.32, 4.25], "O33": [6.6, 6.89, 9.81], "O34": [0.8, 1.76, 6.66], "O35": [5.22, 6.02, 5.3], "O36": [10.17, 5.62, 4.28], "O37": [10.24, 1.79, 2.98], "O38": [8.07, 9.63, 7.39], "O39": [2.84, 6.3, 2.16], "O40": [9.06, 10.29, 1.9], "O41": [8.75, 6.04, 10.92], "O42": [6.71, 9.46, 3.83], "O43": [2.85, 5.44, 9.22], "O44": [2.15, 10.86, 10.16], "O45": [7.63, 2.49, 3.04], "O46": [9.8, 7.99, 6.16], "O47": [0.65, 5.04, 10.47], "O48": [8.58, 4.92, 1.79], "O49": [0.96, 8.74, 9.03], "O50": [7.55, 6.92, 7.42], "O51": [1.6, 6.89, 7.17], "O52": [6.26, 4.65, 7.89], "O53": [5.37, 1.07, 2.92], "O54": [9.03, 4.99, 6.86], "O55": [10.57, 6.73, 1.85], "O56": [10.1, 6.87, 8.51], "O57": [10.09, 3.06, 0.39], "O58": [6.09, 0.96, 6.67], "O59": [9.24, 8.35, 3.64], "O60": [0.41, 4.04, 2.4], "O61": [6.71, 10.44, 1.16], "O62": [7.72, 7.58, 1.28], "O63": [10.16, 8.82, 0.2], "O64": [8.83, 10.87, 4.72], "O65": [4.8, 6.33, 11.43], "O66": [9.67, 2.81, 5.3], "O67": [4.3, 3.73, 10.22], "O68": [3.55, 7.81, 4.91], "O69": [1.77, 8.99, 1.58], "O70": [2.76, 0.76, 2.15], "O71": [5.67, 1.89, 8.96], "O72": [5.43, 10.08, 8.53], "Zr73": [6.92, 5.76, 0.53], "Zr74": [5.48, 7.71, 4.08], "Zr75": [2.1, 3.29, 6.04], "Zr76": [3.45, 6.35, 6.39], "Zr77": [9.7, 1.86, 10.3], "Zr78": [2.2, 3.52, 9.95], "Zr79": [5.98, 2.73, 10.94], "Zr80": [10.01, 8.99, 7.95], "Zr81": [4.66, 10.47, 6.44], "Zr82": [8.51, 6.56, 3.11], "Zr83": [-0.11, 6.03, 6.3], "Zr84": [7.44, 0.43, 2.96], "Zr85": [0.94, 1.93, 1.68], "Zr86": [8.24, 5.58, 8.99], "Zr87": [4.92, 5.52, 9.45], "Zr88": [8.14, 9.26, 0.3], "Zr89": [8.09, 9.03, 5.37], "Zr90": [9.41, 3.56, 3.41], "Zr91": [4.7, 10.61, 1.38], "Zr92": [6.38, 8.25, 8.31], "Zr93": [7.22, 0.53, 8.55], "Zr94": [1.25, 6.65, 9.27], "Zr95": [5.25, 2.88, 7.09], "Zr96": [7.05, 5.39, 6.02], "Zr97": [2.51, 9.1, 3.61], "Zr98": [10.63, 8.91, 2.32], "Zr99": [10.33, 5.08, 0.46], "Zr100": [10.6, 0.93, 4.9], "Zr101": [9.94, 3.18, 7.4], "Zr102": [0.9, 9.53, 11.03], "Zr103": [3.56, 7.54, 0.77], "Zr104": [1.12, 0.43, 8.23], "Zr105": [6.09, 3.96, 3.24], "Zr106": [1.28, 5.77, 3.23], "Zr107": [3.61, 1.68, 3.81], "Yb108": [3.9, 0.38, 9.58]}}, "gap_in_hse06_ev": 5.35, "gap_in_r2scan_ev": 4.2, "levels": [{"charges": "0/−1", "above_valence_edge_in_hse06_ev": 1.08, "below_conduction_edge_in_hse06_ev": 4.27, "above_valence_edge_in_r2scan_ev": 0.41, "notes_on_hse06": ["Here the spin changes on the atoms beside the Yb, and hardly on the Yb itself."]}, {"charges": "−1/−2", "above_valence_edge_in_hse06_ev": 4.65, "below_conduction_edge_in_hse06_ev": 0.7, "above_valence_edge_in_r2scan_ev": 3.2}], "vertical_levels": [{"from_charge": "0", "to_charge": "−1", "above_valence_edge_in_hse06_ev": 2.92, "below_conduction_edge_in_hse06_ev": 2.43}, {"from_charge": "−1", "to_charge": "−2", "above_valence_edge_in_hse06_ev": 5.54, "below_conduction_edge_in_hse06_ev": -0.19, "notes_on_hse06": ["Here it lies within the conduction band."]}, {"from_charge": "−2", "to_charge": "−1", "above_valence_edge_in_hse06_ev": 3.7, "below_conduction_edge_in_hse06_ev": 1.65}], "states_in_hse06": [{"charge": "0", "unpaired_electrons": 2, "carriers": "on or beside the defect", "lowest_of_the_charges_tried_at_fermi_levels": "below 1.08 eV", "formation_energy_in_r2scan_ev": 2.98, "bonds_of_the_added_Yb": "O at 2.07, O at 2.14, O at 2.16, O at 2.33, O at 2.33, O at 2.35, O at 2.61 Å", "atoms_with_most_spin": [{"atom": "Yb108", "spin": 0.98}, {"atom": "O31", "spin": 0.72, "from_the_added_atom_angstrom": 2.4, "bonds": "Zr at 2.13, Yb at 2.35, Zr at 2.66 Å"}, {"atom": "O67", "spin": 0.26, "from_the_added_atom_angstrom": 3.4, "bonds": "Zr at 2.11, Zr at 2.15, Zr at 2.15 Å"}], "other_minima": [{"uncorrected_energy_over_this_in_hse06_ev": 0.28, "unpaired_electrons": 2, "carriers": "some trapped elsewhere in the film"}, {"uncorrected_energy_over_this_in_hse06_ev": 0.73, "unpaired_electrons": 2, "carriers": "some trapped elsewhere in the film"}], "unpaired_electrons_tried_in_either_method": [2], "starts": {"HSE06": 3, "r²SCAN": 9}, "largest_force_ev_per_angstrom": 0.043, "relaxed_positions_of_atoms_that_moved_over_0.15_angstrom": {"O7": [7.91, 9.33, 9.65], "O14": [4.65, 1.32, 11.43], "O26": [-0.14, 10.19, 6.9], "O27": [3.06, 10.55, 7.67], "O31": [3.18, 2.33, 8.68], "O32": [1.79, 2.48, 4.19], "O38": [8.0, 9.68, 7.27], "O71": [5.81, 1.97, 8.93], "Zr80": [9.78, 8.95, 8.15], "Zr104": [1.0, 0.3, 8.18]}}, {"charge": "−1", "unpaired_electrons": 1, "carriers": "on or beside the defect", "lowest_of_the_charges_tried_at_fermi_levels": "above 1.08 eV and below 4.65 eV", "formation_energy_in_r2scan_ev": 3.39, "correction_included_in_hse06_ev": 0.01, "bonds_of_the_added_Yb": "O at 2.08, O at 2.14, O at 2.17, O at 2.34, O at 2.37, O at 2.42, O at 2.62 Å", "atoms_with_most_spin": [{"atom": "Yb108", "spin": 0.98}], "unpaired_electrons_tried_in_either_method": [1], "starts": {"HSE06": 1, "r²SCAN": 10}, "largest_force_ev_per_angstrom": 0.034, "relaxed_positions_of_atoms_that_moved_over_0.15_angstrom": {"O31": [2.69, 2.26, 8.35], "O32": [1.76, 2.39, 4.45], "Zr75": [2.15, 3.21, 6.28]}}, {"charge": "−2", "unpaired_electrons": 0, "carriers": "on or beside the defect", "lowest_of_the_charges_tried_at_fermi_levels": "above 4.65 eV", "formation_energy_in_r2scan_ev": 6.59, "correction_included_in_hse06_ev": 0.19, "bonds_of_the_added_Yb": "O at 2.16, O at 2.20, O at 2.27, O at 2.40, O at 2.48, O at 2.54, O at 2.81 Å", "unpaired_electrons_tried_in_either_method": [0], "starts": {"HSE06": 1, "r²SCAN": 9}, "largest_force_ev_per_angstrom": 0.037, "relaxed_positions_of_atoms_that_moved_over_0.15_angstrom": {"O13": [4.08, 9.4, 11.46], "O14": [4.66, 1.38, 11.56], "O27": [3.06, 10.49, 7.56], "O31": [2.63, 2.32, 8.27], "O32": [1.75, 2.37, 4.47], "O34": [0.63, 1.77, 6.67], "O44": [2.02, 10.98, 10.14], "O72": [5.51, 10.04, 8.35], "Zr75": [2.14, 3.21, 6.31]}}]}